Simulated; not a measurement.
{"formula": "MgMoTeO6", "space_group": "P2_12_12", "property": "Seebeck coefficient against doping and temperature", "of": {"carriers": "holes"}, "method": {"name": "Boltzmann equation at a constant relaxation time, on r²SCAN's bands with spin–orbit coupling and without rVV10", "program": "The DFT code and BoltzTraP2 26.3.1", "known_error": "In our only tests with gaps over 1 eV in r²SCAN, on three oxides and TiCoSb, whose gaps reach 2.2 eV, it fell short of all 14 measured coefficients, typically by a third. Our checks add no k-points between the lines that a note describes, so a value can occasionally be off by several times what they show, above all where many bands cross near an edge, as in a supercell."}, "notes": ["Each mass is that of one parabolic band with as many holes and the same conductivity or Seebeck coefficient.", "The values without an axis are for grains of all orientations side by side.", "While one sign of carrier conducts, the coefficient depends on how the relaxation time changes with energy, and not on its length. The second set of values has scattering in proportion to the density of states, which in doped crystals missed measurements by more, nearly always falling short, and sometimes had the wrong sign.", "Doping only moves the Fermi level in the static crystal's bands, which is crude at 10²¹ per cm³. Phonon drag and polarons are left out, and whether the crystal can be so doped or so heated isn't calculated.", "The remaining notes are on the crystal's structure and ground state.", "In a wide-gap oxide of Ti, V, Nb, Ta, Mo or W, the gap in r²SCAN+rVV10 is typically 0 to 15% below the measured edge of absorption, by our tests."], "caution": "Some of these results are doubtful; see the notes after them.", "structure": {"cell": {"a": 5.02, "b": 5.255, "c": 8.816}, "sites": [["Mg", "2a", 0, 0, 0.0317], ["Mo", "2b", 0, 0.5, 0.6889], ["Te", "2b", 0, 0.5, 0.2465], ["O", "4c", 0.1492, 0.2831, 0.5721], ["O", "4c", 0.2233, 0.671, 0.1065], ["O", "4c", 0.2346, 0.1733, 0.2068]], "relaxed_in": "r²SCAN+rVV10", "starting_structure": "a measured one from the Crystallography Open Database"}, "values": {"net_doping_per_cm3": [1e+18, 1e+19, 1e+20, 1e+21], "seebeck_coefficient_microvolt_per_K": {"300 K": [784, 586, 388, 197], "600 K": [834, 636, 438, 238], "900 K": [850, 651, 452, 251]}, "seebeck_coefficient_with_scattering_by_density_of_states_microvolt_per_K": {"300 K": [728, 530, 337, 174], "600 K": [849, 651, 453, 262], "900 K": [884, 685, 487, 289]}, "seebeck_coefficient_by_axis_microvolt_per_K": {"a": {"300 K": [782, 583, 387, 202], "600 K": [850, 652, 454, 256], "900 K": [868, 670, 471, 271]}, "b": {"300 K": [795, 597, 400, 213], "600 K": [855, 657, 459, 260], "900 K": [869, 671, 472, 271]}, "c": {"300 K": [780, 582, 384, 187], "600 K": [814, 616, 417, 215], "900 K": [824, 626, 427, 225]}}, "conductivity_over_relaxation_time_1e18_per_ohm_m_s": {"300 K": [0.0058, 0.058, 0.58, 5.5], "600 K": [0.0049, 0.049, 0.49, 4.8], "900 K": [0.0044, 0.044, 0.44, 4.3]}, "conductivity_over_relaxation_time_by_axis_1e18_per_ohm_m_s": {"a": {"300 K": [0.0037, 0.037, 0.37, 3.4], "600 K": [0.0034, 0.034, 0.34, 3.3], "900 K": [0.0032, 0.032, 0.32, 3.2]}, "b": {"300 K": [0.0044, 0.044, 0.43, 4.2], "600 K": [0.0043, 0.043, 0.43, 4.3], "900 K": [0.0042, 0.042, 0.42, 4.2]}, "c": {"300 K": [0.0093, 0.093, 0.93, 8.9], "600 K": [0.0072, 0.072, 0.71, 6.8], "900 K": [0.0057, 0.057, 0.57, 5.4]}}, "fermi_level_below_the_valence_band_top_eV": {"300 K": [-0.17, -0.11, -0.05, 0.02], "600 K": [-0.39, -0.27, -0.15, -0.03], "900 K": [-0.63, -0.45, -0.27, -0.08]}, "conductivity_mass_in_electron_masses": {"300 K": [4.9, 4.9, 4.9, 5.1], "600 K": [5.7, 5.7, 5.7, 5.9], "900 K": [6.5, 6.5, 6.5, 6.6]}, "seebeck_mass_in_electron_masses": {"300 K": [9.5, 9.5, 9.5, 9.3], "600 K": [7.0, 7.0, 7.0, 6.6], "900 K": [5.3, 5.3, 5.2, 4.9]}, "highest_power_factor_over_relaxation_time_1e10_W_per_m_K2_s": {"300 K": 21, "600 K": 27, "900 K": 27}, "doping_at_that_power_factor_per_cm3": {"300 K": 1e+21, "600 K": 1e+21, "900 K": 1e+21}, "seebeck_coefficient_at_that_power_factor_microvolt_per_K": {"300 K": 197, "600 K": 238, "900 K": 251}, "gap_of_these_bands_eV": 3.3}, "ground_state": {"method": "r²SCAN+rVV10", "program": "dft", "energy_above_hull_meV_per_atom": 11, "magnetic_order": "none"}, "notes_on_the_results": {"notes": ["The bands have a gap of 3.30 eV, against a gap of 3.33 eV without spin–orbit coupling.", "Within 0.3 eV of their top, the valence bands have maxima at a point near k = (0.35, 0.38, 0.5) (4 valleys, with one spin) and at the zone-boundary point k = (0.5, 0.5, 0.5) (one valley, shared by 3 bands of one spin, 0.02 eV lower). Here k is in the reciprocal axes of the conventional cell. Valleys with a barrier of under 15 meV between them count as one. Where the coupling parts the spins, a valley that is named for a point may lie beside it. Where two bands cross, the interpolation can make the crossing look like a valley.", "The sums count the calculated bands' states within 1.2 eV of the band edges, with BoltzTraP2's limit on the Fermi function's argument (fd._FD_XMAX) set to 60. For the second set, our script finds the mean squared velocity at each energy in bins of 0.005 meV, on up to eight randomly shifted k-meshes.", "BoltzTraP2 interpolated the bands from 538 k-points that symmetry leaves distinct, and misses further points near the edges by about 1 meV. The crystal's lattice planes lie up to 8.8 Å apart, so each k-point near a band edge was put on a line of 12 across the zone, at right angles to those planes. As a check, the sums were repeated with lines of half as many, and with a Fourier series that is smoother from one line to the next, each time with other random shifts. That changes the given tables of Seebeck coefficients and conductivities by 2% or less, with a coefficient's size taken as at least 86 μV/K and at most 500.", "The highest power factor is sought among the dopings of 10¹⁷ to 10²¹ per cm³ that give the coefficient the carriers' own sign, and leave the Fermi level within 0.5 eV of the gap. At 300, 600 and 900 K it is still rising at one of those limits."]}, "run_times": {"this_property": ["r²SCAN single point, 2 runs (18 atoms): 19 s (48 k-points) and 27 s (150 k-points) on 4 vCPUs (AMD EPYC).", "r²SCAN single point with band energies (18 atoms, 48 k-points, bands at 72 k-points): 12 s on 16 vCPUs (AMD EPYC).", "r²SCAN single point with band energies, 2 runs (18 atoms, 48 k-points): 19 s (bands at 27 k-points) and 22 s (bands at 35 k-points) on 4 vCPUs (AMD EPYC).", "r²SCAN+SOC single point with band energies, 5 runs (18 atoms, 48 k-points): from 42 s (bands at 55 k-points) to 2.1 min (bands at 164 k-points) on 16 vCPUs, summing to 6.9 min.", "BoltzTraP2, band interpolation and Boltzmann transport, 3 runs (18 atoms, 28 bands): from 38 s to 42 s (both of those: 538 irreducible k-points) on 4 vCPUs (AMD EPYC), summing to 2.0 min.", "BoltzTraP2, band interpolation and search for valleys (18 atoms, 28 bands, 216 irreducible k-points): 3 s on 4 vCPUs (AMD EPYC).", "Together these used 2.1 vCPU-hours."]}}